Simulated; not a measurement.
{"material": "amorphous SiO₂/largely crystalline HfO₂ with an oxide layer of 75% W and 25% Pb", "family": "dipole layers between amorphous silica and largely crystalline hafnia", "design": {"dopant": "Pb", "codopant": "W", "share": 75}, "added_cations_1e14_per_cm2": {"Pb": 1.81, "W": 5.44}, "method": "Learned potentials made this structure. NEP89 quenched the two films, and PET-MAD relaxed them, and then, with every mass set to 25 u, melted the middle of the stack at 5000 K, held it at 3200 K for 4.5 ps, cooled it to 1400 K in 9 ps and then to 100 K, and relaxed it. r²SCAN at 500 eV (PAW, Γ point, dipole correction) then relaxed it for up to 12 steps, towards 0.12 eV/Å. Atoms tagged 0 stayed where the potentials put them, and those tagged 2 moved as one body. The undoped stacks' and crystalline oxides' values were calculated beforehand in the DFT code, with the same PAW files. A threshold shift is the vacuum step of a blank, which is the same stack with a layer of HfO₂, less this stack's.", "check_against_measurements": "This method missed its check: for six elements, differences between mean shifts were 0.32 V off, where 0.25 was allowed and predicting no change gives 0.44. That supports a large change's direction, and not its size. The other quantities are unchecked. No measured shift was compared for Pb. No measured shift was compared for W.", "limits": "There is no silicon channel, gate metal or fixed charge, and the layer was put at the interface by hand. The potentials have no explicit long-range electrostatics. PET-MAD's energies favour large dipoles more than r²SCAN's do, so it probably exaggerates differences between layers. The slab's free faces can set its gap. The melt's height is fixed by an assumed volume for each oxide, which the added thickness mostly repeats.", "note": "This is one small glass. Its step scatters from glass to glass by 0.6 to 1.2 V, depending on the layer, so only the mean of many is a prediction. A state's shares are as the DFT code divides it among the atoms, and another division would give other shares.", "zero_of_the_shifts": "The blank only adds HfO₂ to HfO₂, which should shift nothing, yet its vacuum step lies 0.26 ± 0.05 V from that of the stack with no layer, for an unknown cause. So the zero of these shifts is unsure by about that much, and those from the blank were mostly more negative than the measured ones.", "threshold_shift_of_all_cells_V": {"mean": -0.523, "standard_error": 0.065, "cells": 128, "mean_from_the_stack_with_no_layer": -0.258}, "r2SCAN": {"vacuum_step_hafnia_less_silica_eV": -1.818, "slab_gap_eV": 2.878, "highest_filled_state_shares": {"O": 0.71, "Si": 0.02, "Hf": 0.02, "W": 0.03, "Pb": 0.23}, "lowest_empty_state_shares": {"O": 0.4, "Si": 0.0, "Hf": 0.07, "W": 0.52, "Pb": 0.0}, "threshold_shift_V": 0.404, "largest_force_left_eV_per_angstrom": 0.686, "dopants": {"Pb": {"effective_coordination_number": 2.99, "oxygen_bond_angstrom": 2.304, "share_of_its_oxygens_on_Si": 0.29, "share_of_its_oxygens_on_Hf": 0.29}, "W": {"effective_coordination_number": 4.42, "oxygen_bond_angstrom": 1.834, "share_of_its_oxygens_on_Si": 0.08, "share_of_its_oxygens_on_Hf": 0.54}}, "Si_O_Si_bridges": 46, "oxygens_on_one_Si": 4, "O_O_bonds": 0}, "structure_from_the_learned_potentials": {"cell_angstrom": [10.5, 10.5, 30.0], "elements": "O O O O O Si Si O Si Si Si O Si Si O O O Si O Si Si O O Si Si Si O O O O O Si O O O O O O O O Si O O O Si O O O O O O O O Si O O O Si Si O Si Si Si O Si O Si O O O O O Hf O O O Hf O Hf O O O O O O O Hf O O O Hf Hf O O O O Hf O O O O O O Hf Hf O Hf O Hf O O Hf O O Hf Hf O O Hf O Hf O Hf O Hf O Hf O O Hf O Hf O O Hf O O O O O O O Hf Hf O O O W O O W W O W W O O O O W O O O O O Pb Pb O O O O O", "tags": "1010110000001111001011010011000100110011101000010101110010110100101101102112222212121122122122212121111111122221112221122112111222121212212112111111111111111111111111111111", "positions_angstrom": [[9.839, 7.396, 10.535], [6.463, 9.793, 5.02], [8.297, 5.702, 12.037], [7.145, 3.904, 5.401], [5.542, 5.922, 12.232], [10.204, 0.774, 8.884], [5.062, 9.721, 5.858], [4.737, 3.018, 5.944], [2.286, 0.317, 5.938], [1.471, 7.931, 7.207], [6.609, 5.971, 8.293], [3.157, 4.156, 7.674], [2.022, 5.333, 11.691], [9.634, 5.883, 11.11], [1.18, 8.109, 8.787], [2.31, 3.881, 12.392], [5.326, 6.929, 7.919], [5.747, 4.28, 6.136], [2.931, 6.456, 12.341], [3.699, 2.698, 7.134], [0.209, 8.636, 9.969], [5.364, 2.246, 10.696], [3.79, 0.089, 5.302], [4.403, 7.118, 12.52], [8.681, 3.822, 5.969], [6.807, 9.943, 8.287], [1.268, 0.714, 9.281], [3.462, 0.506, 10.479], [4.597, 8.189, 5.748], [6.177, 4.528, 7.687], [0.676, 4.201, 8.313], [4.01, 1.932, 9.877], [8.748, 3.639, 7.589], [8.982, 10.395, 5.081], [0.44, 5.554, 11.982], [6.779, 5.917, 9.889], [1.889, 9.407, 6.649], [8.011, 6.479, 7.572], [9.723, 2.198, 9.495], [9.67, 9.836, 9.483], [2.176, 4.186, 8.974], [4.516, 2.015, 8.353], [7.816, 2.014, 11.536], [9.978, 0.842, 7.297], [9.97, 1.032, 5.681], [5.452, 10.163, 7.397], [8.366, 7.775, 5.258], [2.716, 2.936, 9.897], [2.732, 6.909, 6.954], [1.242, 9.328, 11.053], [0.962, 0.732, 5.074], [1.812, 7.989, 16.251], [1.442, 1.292, 11.951], [1.874, 0.298, 10.731], [9.45, 2.54, 5.322], [2.49, 1.681, 6.811], [4.557, 7.766, 13.939], [7.912, 9.303, 5.599], [6.048, 8.907, 10.978], [6.42, 8.85, 9.404], [9.066, 6.73, 6.313], [6.905, 6.33, 11.461], [4.341, 6.862, 6.609], [4.889, 5.607, 5.704], [6.698, 1.273, 10.695], [9.337, 5.275, 5.631], [9.728, 3.688, 8.856], [7.145, 0.803, 9.147], [0.046, 7.358, 6.643], [2.249, 5.38, 10.067], [9.364, 4.789, 9.957], [7.828, 9.237, 7.233], [9.574, 9.432, 23.44], [6.785, 7.791, 15.957], [5.155, 2.11, 17.656], [0.187, 0.683, 23.16], [6.906, 7.682, 24.531], [5.755, 2.432, 24.97], [4.315, 2.431, 23.451], [2.946, 9.424, 24.913], [9.233, 9.458, 21.337], [0.502, 5.933, 24.976], [7.991, 5.987, 17.479], [5.755, 5.936, 24.97], [7.783, 2.008, 17.404], [0.375, 2.601, 17.66], [6.907, 4.183, 24.536], [2.945, 5.927, 24.924], [4.083, 9.364, 21.362], [0.188, 4.181, 23.164], [9.572, 2.433, 23.443], [2.653, 7.719, 20.821], [2.909, 0.681, 22.965], [5.435, 4.181, 23.154], [2.946, 2.423, 24.929], [3.861, 2.495, 21.319], [9.573, 5.933, 23.439], [9.31, 0.972, 19.301], [0.503, 2.43, 24.98], [1.252, 1.684, 20.281], [9.375, 2.565, 21.245], [6.864, 6.011, 20.827], [9.384, 7.532, 19.145], [5.267, 2.312, 19.727], [4.43, 3.946, 17.111], [4.158, 7.732, 19.422], [7.67, 4.003, 17.216], [5.436, 7.679, 23.145], [4.318, 5.929, 23.45], [2.912, 7.669, 22.964], [8.194, 2.436, 24.908], [8.122, 7.766, 20.76], [1.496, 7.302, 18.998], [4.099, 5.838, 21.205], [1.655, 7.678, 24.55], [1.653, 4.178, 24.556], [8.163, 4.182, 22.951], [4.609, 8.23, 11.315], [5.314, 6.007, 19.456], [8.162, 0.687, 22.951], [6.903, 0.683, 24.534], [9.342, 5.882, 21.253], [2.638, 0.428, 20.953], [8.194, 9.433, 24.901], [2.759, 4.277, 20.879], [1.543, 6.012, 21.123], [8.005, 0.58, 20.857], [2.91, 4.17, 22.972], [0.504, 9.43, 24.977], [4.32, 9.429, 23.442], [6.124, 4.019, 16.03], [1.655, 0.679, 24.552], [9.182, 4.061, 19.182], [0.191, 7.683, 23.156], [7.866, 4.18, 20.82], [5.755, 9.432, 24.964], [8.195, 5.936, 24.903], [1.556, 9.328, 20.841], [8.165, 7.68, 22.948], [6.781, 2.463, 21.119], [6.526, 4.101, 19.085], [5.433, 0.683, 23.149], [0.116, 5.844, 19.642], [5.294, 9.463, 19.574], [7.134, 7.921, 11.667], [6.223, 10.418, 11.48], [6.698, 7.793, 18.918], [0.673, 8.211, 17.538], [4.005, 0.622, 19.55], [5.227, 9.895, 17.534], [1.23, 2.599, 13.276], [6.584, 0.637, 17.072], [0.962, 4.304, 14.647], [0.66, 4.109, 16.387], [7.865, 7.798, 17.289], [4.811, 5.85, 17.522], [4.017, 4.076, 19.252], [9.33, 3.852, 16.072], [2.509, 3.799, 16.666], [10.356, 2.417, 19.404], [9.57, 8.027, 16.548], [6.477, 0.744, 15.351], [0.816, 9.854, 17.955], [1.114, 4.042, 19.738], [9.973, 2.501, 13.428], [4.289, 7.941, 16.07], [7.704, 2.686, 13.573], [1.975, 1.825, 14.6], [0.451, 5.595, 17.36], [7.819, 9.771, 17.43], [6.791, 9.339, 20.969], [6.554, 0.698, 19.369]]}, "structure_after_r2SCAN": {"cell_angstrom": [10.5, 10.5, 30.0], "elements": "O O O O O Si Si O Si Si Si O Si Si O O O Si O Si Si O O Si Si Si O O O O O Si O O O O O O O O Si O O O Si O O O O O O O O Si O O O Si Si O Si Si Si O Si O Si O O O O O Hf O O O Hf O Hf O O O O O O O Hf O O O Hf Hf O O O O Hf O O O O O O Hf Hf O Hf O Hf O O Hf O O Hf Hf O O Hf O Hf O Hf O Hf O Hf O O Hf O Hf O O Hf O O O O O O O Hf Hf O O O W O O W W O W W O O O O W O O O O O Pb Pb O O O O O", "tags": "1010110000001111001011010011000100110011101000010101110010110100101101102112222212121122122122212121111111122221112221122112111222121212212112111111111111111111111111111111", "positions_angstrom": [[9.852, 7.425, 10.529], [6.463, 9.793, 5.02], [8.354, 5.726, 12.036], [7.145, 3.904, 5.401], [5.61, 5.916, 12.222], [10.202, 0.796, 8.889], [5.062, 9.721, 5.858], [4.737, 3.018, 5.944], [2.286, 0.317, 5.938], [1.471, 7.931, 7.207], [6.609, 5.971, 8.293], [3.157, 4.156, 7.674], [2.098, 5.383, 11.642], [9.684, 5.909, 11.092], [1.193, 8.133, 8.791], [2.407, 3.899, 12.289], [5.326, 6.929, 7.919], [5.747, 4.28, 6.136], [3.005, 6.479, 12.332], [3.699, 2.698, 7.134], [0.224, 8.667, 9.969], [5.366, 2.26, 10.694], [3.79, 0.089, 5.302], [4.482, 7.113, 12.536], [8.681, 3.822, 5.969], [6.807, 9.943, 8.287], [1.252, 0.768, 9.352], [3.471, 0.512, 10.473], [4.597, 8.189, 5.748], [6.177, 4.528, 7.687], [0.676, 4.201, 8.313], [4.01, 1.942, 9.874], [8.748, 3.639, 7.589], [8.982, 10.395, 5.081], [0.518, 5.6, 11.933], [6.812, 5.927, 9.886], [1.889, 9.407, 6.649], [8.011, 6.479, 7.572], [9.71, 2.216, 9.498], [9.677, 9.854, 9.479], [2.18, 4.19, 8.962], [4.516, 2.015, 8.353], [7.836, 2.036, 11.49], [9.978, 0.842, 7.297], [9.97, 1.032, 5.681], [5.452, 10.163, 7.397], [8.366, 7.775, 5.258], [2.709, 2.936, 9.883], [2.732, 6.909, 6.954], [1.231, 9.366, 11.076], [0.962, 0.732, 5.074], [2.385, 7.826, 16.247], [1.565, 1.296, 12.093], [1.89, 0.327, 10.781], [9.45, 2.54, 5.322], [2.49, 1.681, 6.811], [4.686, 7.702, 13.972], [7.912, 9.303, 5.599], [6.085, 8.926, 10.987], [6.426, 8.859, 9.411], [9.066, 6.73, 6.313], [6.962, 6.35, 11.449], [4.341, 6.862, 6.609], [4.889, 5.607, 5.704], [6.703, 1.291, 10.676], [9.337, 5.275, 5.631], [9.727, 3.7, 8.853], [7.142, 0.812, 9.134], [0.046, 7.358, 6.643], [2.307, 5.408, 10.023], [9.382, 4.812, 9.951], [7.828, 9.237, 7.233], [10.242, 9.273, 23.334], [7.398, 7.593, 15.767], [5.763, 1.936, 17.543], [0.855, 0.524, 23.055], [7.574, 7.523, 24.426], [6.422, 2.273, 24.865], [4.983, 2.272, 23.345], [3.614, 9.265, 24.807], [9.898, 9.298, 21.222], [1.17, 5.774, 24.871], [8.472, 5.84, 17.456], [6.423, 5.777, 24.865], [8.366, 1.844, 17.328], [1.078, 2.422, 17.598], [7.574, 4.024, 24.431], [3.613, 5.768, 24.819], [4.757, 9.203, 21.259], [0.856, 4.022, 23.058], [10.24, 2.274, 23.337], [3.326, 7.552, 20.71], [3.577, 0.522, 22.86], [6.103, 4.021, 23.049], [3.614, 2.264, 24.824], [4.528, 2.336, 21.226], [10.241, 5.774, 23.334], [9.924, 0.815, 19.18], [1.171, 2.271, 24.874], [1.89, 1.438, 20.136], [10.024, 2.39, 21.154], [7.557, 5.866, 20.702], [10.062, 7.36, 18.998], [5.906, 2.149, 19.622], [5.036, 3.785, 16.991], [4.814, 7.58, 19.302], [8.34, 3.845, 17.144], [6.104, 7.52, 23.039], [4.985, 5.77, 23.344], [3.58, 7.51, 22.859], [8.861, 2.277, 24.803], [8.804, 7.617, 20.635], [2.126, 7.157, 18.91], [4.8, 5.662, 21.076], [2.322, 7.519, 24.444], [2.321, 4.019, 24.45], [8.83, 4.023, 22.846], [4.659, 8.253, 11.36], [6.017, 5.889, 19.321], [8.83, 0.528, 22.846], [7.571, 0.524, 24.428], [10.023, 5.727, 21.14], [3.293, 0.253, 20.854], [8.862, 9.274, 24.795], [3.44, 4.111, 20.774], [2.244, 5.847, 21.004], [8.656, 0.43, 20.75], [3.578, 4.011, 22.866], [1.172, 9.271, 24.872], [4.987, 9.27, 23.337], [6.769, 3.855, 15.962], [2.323, 0.52, 24.446], [9.803, 3.875, 19.063], [0.858, 7.524, 23.05], [8.519, 4.009, 20.719], [6.423, 9.273, 24.858], [8.862, 5.777, 24.798], [2.224, 9.147, 20.766], [8.832, 7.521, 22.843], [7.424, 2.298, 21.023], [7.134, 3.93, 19.016], [6.101, 0.524, 23.043], [0.798, 5.648, 19.54], [5.95, 9.312, 19.475], [7.18, 7.941, 11.664], [6.247, 10.442, 11.479], [7.336, 7.67, 18.8], [1.219, 8.066, 17.507], [4.65, 0.458, 19.452], [5.829, 9.762, 17.437], [1.296, 2.741, 13.255], [7.162, 0.508, 16.951], [1.378, 4.503, 14.487], [1.296, 3.901, 16.16], [8.453, 7.645, 17.112], [5.406, 5.679, 17.428], [4.59, 3.845, 19.102], [9.95, 3.636, 15.978], [3.183, 3.679, 16.326], [11.012, 2.233, 19.288], [10.164, 7.802, 16.412], [7.025, 0.661, 15.234], [1.342, 9.715, 17.889], [1.707, 3.827, 19.792], [10.085, 2.974, 13.043], [4.807, 7.798, 16.108], [7.778, 2.862, 13.465], [1.611, 2.068, 14.853], [1.128, 5.249, 17.336], [8.388, 9.589, 17.272], [7.46, 9.174, 20.864], [7.193, 0.535, 19.269]]}, "run_times": ["melt and quench of 2 cells with the learned potential PET-MAD, 64 runs (172 atoms): 2,232 to 5,396 s each on 4 vCPUs (AMD EPYC, Intel Xeon).", "r²SCAN relaxation, 128 runs (172 atoms): 120 to 1,000 s each on 16 vCPUs (AMD EPYC, Intel Xeon).", "HSE06 single point, 4 runs (172 atoms): 479 to 562 s each on 16 vCPUs (AMD EPYC)."]}